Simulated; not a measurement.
{"formula": "Sr3YRhO6", "space_group": "R-3c", "property": "Seebeck coefficient against doping and temperature", "of": {"carriers": "holes"}, "method": {"name": "Boltzmann equation at a constant relaxation time, on r²SCAN's bands with spin–orbit coupling", "program": "The DFT code and BoltzTraP2 26.3.1"}, "notes": ["BoltzTraP2 interpolated the bands from 64 k-points that symmetry leaves distinct, and misses further points near the edges by about 1 meV.", "Each mass is that of one parabolic band with as many holes and the same conductivity or Seebeck coefficient.", "The values without an axis are for grains of all orientations side by side.", "While one sign of carrier conducts, the coefficient depends on how the relaxation time changes with energy, and not on its length. The second set of values has scattering in proportion to the density of states, which in doped crystals missed measurements by more, nearly always falling short, and sometimes had the wrong sign.", "Doping only moves the Fermi level in the static crystal's bands, which is crude at 10²¹ per cm³. Phonon drag and polarons are left out, and whether the crystal can be so doped or so heated isn't calculated.", "The remaining notes are on the crystal's structure and ground state.", "In our tests on compounds of Rh, Ir, Pd, Pt or Au with oxygen or a halogen, the gap in r²SCAN was typically 30 to 50% narrower than HSE06's, which may itself be too wide."], "caution": "Some of these results are doubtful; see the notes after them.", "values": {"net_doping_per_cm3": [1e+18, 1e+19, 1e+20, 1e+21], "seebeck_coefficient_microvolt_per_K": {"300 K": [768, 570, 372, 176], "600 K": [815, 616, 418, 218], "900 K": [843, 644, 446, 247]}, "seebeck_coefficient_with_scattering_by_density_of_states_microvolt_per_K": {"300 K": [737, 539, 342, 153], "600 K": [807, 608, 410, 214], "900 K": [847, 649, 450, 253]}, "seebeck_coefficient_by_axis_microvolt_per_K": {"a": {"300 K": [760, 562, 364, 167], "600 K": [809, 611, 412, 213], "900 K": [834, 636, 437, 238]}, "c": {"300 K": [787, 589, 391, 194], "600 K": [826, 628, 429, 229], "900 K": [859, 661, 462, 263]}}, "conductivity_over_relaxation_time_1e18_per_ohm_m_s": {"300 K": [0.0035, 0.035, 0.34, 3.1], "600 K": [0.0022, 0.022, 0.22, 2.1], "900 K": [0.0017, 0.017, 0.16, 1.6]}, "conductivity_over_relaxation_time_by_axis_1e18_per_ohm_m_s": {"a": {"300 K": [0.0037, 0.037, 0.37, 3.2], "600 K": [0.0023, 0.023, 0.22, 2.1], "900 K": [0.0016, 0.016, 0.16, 1.5]}, "c": {"300 K": [0.0031, 0.031, 0.3, 2.9], "600 K": [0.0022, 0.022, 0.22, 2.1], "900 K": [0.0017, 0.017, 0.17, 1.7]}}, "fermi_level_below_the_valence_band_top_eV": {"300 K": [-0.18, -0.12, -0.06, 0.01], "600 K": [-0.41, -0.29, -0.17, -0.05], "900 K": [-0.65, -0.47, -0.3, -0.11]}, "conductivity_mass_in_electron_masses": {"300 K": [8.1, 8.1, 8.2, 9.1], "600 K": [13, 13, 13, 14], "900 K": [17, 17, 17, 18]}, "seebeck_mass_in_electron_masses": {"300 K": [8.4, 8.4, 8.3, 7.7], "600 K": [6.0, 6.0, 6.0, 5.6], "900 K": [5.0, 5.0, 5.0, 4.7]}, "highest_power_factor_over_relaxation_time_1e10_W_per_m_K2_s": {"300 K": 9.6, "600 K": 9.9, "900 K": 9.4}, "doping_at_that_power_factor_per_cm3": {"300 K": 9e+20, "600 K": 1e+21, "900 K": 1e+21}, "seebeck_coefficient_at_that_power_factor_microvolt_per_K": {"300 K": 188, "600 K": 218, "900 K": 247}, "gap_of_these_bands_eV": 2.62}, "structure": {"cell": {"a": 9.775, "c": 11.335}, "sites": [["Sr", "18e", 0.3696, 0, 0.25], ["Y", "6a", 0, 0, 0.25], ["Rh", "6b", 0, 0, 0], ["O", "36f", 0.0226, 0.179, 0.3877]], "relaxed_in": "r²SCAN", "starting_structure": "a calculated one from the Materials Project"}, "ground_state": {"method": "r²SCAN", "program": "dft", "energy_above_hull_meV_per_atom": 0, "magnetic_order": "none"}, "notes_on_the_results": {"notes": ["The holes are so heavy that they may hop rather than move in bands, which the calculation assumes.", "The bands have a gap of 2.62 eV, against a gap of 2.63 eV without spin–orbit coupling.", "Within 0.3 eV of their top, the valence bands have maxima at the zone-boundary point k = (0.5, 0.5, 0) (3 valleys), at Γ (one valley, 0.03 eV lower), at the zone-boundary point k = (0, 1, 0.5) (one valley, 0.05 eV lower) and at the zone-boundary point k = (0, 1, 0.5) (one valley, shared by 2 bands, 0.17 eV lower). Here k is in the reciprocal axes of the conventional cell. Valleys with a barrier of under 15 meV between them count as one.", "The highest power factor is sought among the dopings of 10¹⁷ to 10²¹ per cm³ that give the coefficient the carriers' own sign, and leave the Fermi level within 0.5 eV of the gap. At 600 and 900 K it is still rising at one of those limits."], "on_the_method": {"known_error": "In our only tests with gaps over 1 eV in r²SCAN, on three oxides and TiCoSb, whose gaps reach 2.2 eV, it fell short of all 14 measured coefficients, typically by a third."}}, "run_times": {"this_property": ["r²SCAN+SOC single point with band energies, 2 runs (22 atoms, 32 k-points): 28 s (bands at 23 k-points) and 53 s (bands at 81 k-points) on 16 vCPUs (AMD EPYC).", "BoltzTraP2, band interpolation and Boltzmann transport (22 atoms, 12 bands, 64 irreducible k-points): 5 s on 4 vCPUs (AMD EPYC).", "BoltzTraP2, band interpolation and search for valleys (22 atoms, 12 bands, 64 irreducible k-points): 3 s on 4 vCPUs (AMD EPYC).", "Together these used 22 vCPU-minutes."]}}